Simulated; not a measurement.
{"formula": "Ni3V2O8", "space_group": "Cmce", "property": "relaxed structure and ground state", "method": {"name": "HSEsol", "program": "dft", "in_general": "The crystal is relaxed with density functional theory in a plane-wave PAW code, using HSEsol, a hybrid of PBEsol with a quarter of exact exchange at short range, with spin. DFT starts from a learned potential's guess (PET-MAD or PET-OMat) where that lies near the starting structure, and from the starting structure too where the guess goes far. A few collinear magnetic orders are tried wherever a moment survives, and the relaxation keeps the starting symmetry unless such an order lowers it. All this is at 0 K, for perfectly ordered crystals, without zero-point energy, spin–orbit coupling, a Hubbard U or long-range dispersion forces. Here r²SCAN relaxes each crystal first and searches its magnetic orders. HSEsol then relaxes it again on a coarser k-mesh, and its energy is corrected to the usual mesh by the change that r²SCAN shows between the two. In HSE06, where we tested it, that leaves an error of about 2 meV per atom in an insulator, and up to 20 in a metal. Where both functionals give a crystal no moments and a gap of over 0.15 eV, and r²SCAN shows that the coarser mesh displaces its structure, that is corrected in the same way.", "caveats": ["Elemental Ni's magnetic order and energy are in doubt, since its d orbitals have several states. In our tests in HSE06, a ferromagnet of lower symmetry lay 0.05 eV per atom below the cubic one that was compared.", "HSEsol keeps HSE06's screening length, which HSE06's authors chose partly by its agreement with 13 solids' measured band gaps, and this crystal may have been among them."]}, "notes": ["Elemental Ni's magnetic order and energy are in doubt, since its d orbitals have several states. In our tests in HSE06, a ferromagnet of lower symmetry lay 0.05 eV per atom below the cubic one that was compared."], "structure": {"cell": {"a": 5.849, "b": 11.27, "c": 8.145}, "sites": [["Ni", "4a", 0, 0, 0], ["Ni", "8e", 0.25, 0.1299, 0.25], ["V", "8f", 0, 0.124, 0.6185], ["O", "8f", 0, -0.0006, 0.2458], ["O", "8f", 0, 0.2487, 0.2289], ["O", "16g", 0.2333, 0.1184, 0.499]], "relaxed_in": "HSEsol", "starting_structure": "a measured one from the Crystallography Open Database", "before_relaxation": {"space_group": "Cmce", "cell": {"a": 5.933, "b": 11.385, "c": 8.239}, "sites": [["Ni", "4a", 0, 0, 0], ["Ni", "8e", 0.25, 0.131, 0.25], ["V", "8f", 0, 0.124, 0.62], ["O", "8f", 0, 0.001, 0.241], ["O", "8f", 0, 0.249, 0.233], ["O", "16g", 0.237, 0.121, 0.495]]}}, "values": {"volume_Å3_per_atom": 10.32, "density_g_per_cm3": 5.02, "formation_energy_eV_per_atom": -2.057, "band_gap_eV": 3.87, "least_direct_gap_eV": 4.0, "magnetic_order": "ferrimagnetic", "net_spin_moment_μB_per_formula_unit": 2.0, "largest_atomic_spin_moment_μB": 1.68}, "measured": ["Measured at an unlisted temperature: a = 5.933 Å, b = 11.385 Å and c = 8.239 Å (Isasi, Journal of Alloys and Compounds 322, 89, 2001; COD 1526438). The relaxed volume is 3.5% smaller. In the measured cell, the relaxed fractional coordinates put every atom within 0.05 Å of its measured place."], "notes_on_the_results": {"notes": ["Relaxed Ni₃V₂O₈: space group Cmce, 26 atoms in the primitive cell, 10.32 Å³ per atom, 5.02 g/cm³", "Neighbours: Ni1 has 6 O (2 at 2.00 and 4 at 2.05 Å) [NiO₆ octahedron, angles 81 to 99°]. Ni2 has 6 O (2 at 1.99, 2 at 2.03 and 2 at 2.07 Å) [NiO₆ octahedron, angles 86 to 95°]. V has 4 O (2 at 1.68, 1 at 1.69 and 1 at 1.78 Å) [VO₄ tetrahedron]. O1 has 1 V at 1.78 Å and 3 Ni (1 at 2.00 and 2 at 2.07 Å). O2 has 1 V at 1.69 Å and 2 Ni at 1.99 Å. O3 has 1 V at 1.68 Å and 2 Ni at 2.03 and 2.05 Å. The shortest Ni–Ni distance is 2.90 Å, Ni–V 3.31 Å and V–V 3.40 Å.", "Formation energy: −2.057 eV per atom, from ferromagnetic fcc Ni (space group Fm-3m), bcc V (space group Im-3m, ferromagnetic in the lowest state that our search found in HSEsol, unlike the real metal) and O₂ molecules.", "Magnetism: undecided, since the lowest states are too close to rank with confidence. One has opposed spins and no net moment, and the results here are for another, which is ferrimagnetic, with a net moment of 2.00 μB per formula unit (μ₀M = 0.174 T). That doubt is from r²SCAN's search. Spins are opposed in half of the Ni1–Ni2 pairs at 2.90 Å and in all of the Ni2–Ni2 pairs at 2.92 Å. The moments within atomic spheres, whose radii are about 0.4 of each atom's shortest bond and so grow with it, are Ni1 1.68; Ni2 ±1.68; V 0.03; O1 0.04; O3 0.05 and 0.00 μB. r²SCAN searched the magnetic orders from 19 collinear starts, and its best with opposed spins was then relaxed in HSEsol, as were parallel spins. In HSEsol it lies 0.2 meV per Ni below them, which is too little to rank them. The order that can't be ranked against this one has a net moment. In r²SCAN itself, the best order with opposed spins lies 2.0 meV per Ni below parallel spins.", "r²SCAN had relaxed the crystal to 10.53 Å³ per atom.", "Band gap (HSEsol): 3.87 eV, from the top of the valence bands at the zone-boundary point k = (0, 1, 0) in the majority spin to the bottom of the conduction bands at a point near k = (0.01, 0, 0.41) in the other. The least direct gap within one spin is 4.00 eV, at Γ. On this structure r²SCAN's gap is 2.11 eV, and its least direct gap within one spin is 2.18 eV. Here k is in the reciprocal axes of the conventional cell."]}, "run_times": {"this_calculation": ["The learned potential PET-OMat, first guess at the structure, which DFT may not use (26 atoms): 10 s on 4 vCPUs (AMD EPYC).", "r²SCAN single point, 20 runs: from 8 s (26 atoms, 24 k-points, light settings) to 1.7 min (26 atoms, 160 k-points, spin-polarised) on 4 vCPUs, summing to 9.1 min.", "r²SCAN single point (52 atoms, 12 k-points, spin-polarised, light settings): 3 s on one H100 GPU.", "r²SCAN single point, 6 runs (spin-polarised): from 3 s (26 atoms, 24 k-points, light settings) to 76 s (26 atoms, 160 k-points) on 16 vCPUs, summing to 2.1 min.", "r²SCAN relaxation (26 atoms, 45 k-points, spin-polarised, 6 steps): 68 s on 4 vCPUs (Intel Xeon Platinum 8375C).", "r²SCAN relaxation, 2 runs (26 atoms, 160 k-points, spin-polarised): 36 s (5 steps) and 37 s (4 steps) on 16 vCPUs (AMD EPYC).", "HSEsol single point, 4 runs (26 atoms, 32 k-points, spin-polarised): 4.3 to 15 min each on 16 vCPUs, summing to 38 min.", "PBEsol+U single point, 2 runs (26 atoms, 12 k-points, spin-polarised): 14 to 15 s each on 4 vCPUs (Intel Xeon Platinum 8259CL).", "HSEsol relaxation, 2 runs (26 atoms, 32 k-points, spin-polarised, 7 steps): 14 to 17 min each on 16 vCPUs (AMD EPYC).", "r²SCAN single point with band energies, 3 runs (26 atoms, 160 k-points, spin-polarised): from 21 s (bands at 64 k-points) to 46 s (bands at 25 k-points) on 16 vCPUs, summing to 94 s.", "HSEsol single point with band energies (26 atoms, 24 k-points, bands at 4 k-points, spin-polarised): 5.3 min on 16 vCPUs (Intel Xeon).", "Together these used 22 vCPU-hours and 3 s of an H100."]}}